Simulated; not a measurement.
{"material": "AlN with Mg on 16.7% of the cation sites and Ta on 8.33% of the cation sites, as a (0001) film at 0% biaxial strain", "series": ["AlN with 2n Mg on cation sites and n Ta on cation sites, in a cell of 48 formula units, as a film at 0% strain: the number n changes", "AlN with 8 Mg on cation sites and 4 Ta on cation sites, in a cell of 48 formula units, as a film: the strain changes"], "method": "Plane-wave PAW DFT in our DFT code, with static nuclei, in a neutral periodic cell of 48 formula units, Al36Mg8Ta4N48. Structures were searched with the learned potential PET-MAD, which also proposed the steps, and relaxed on r²SCAN+rVV10's forces at the k-point (¼, ¼, ¼). Values in r²SCAN, PBEsol and LDA are each relaxed again in that functional, on its own lattice, and HSE06's are single points on the r²SCAN+rVV10 structures. Energies, gaps and charges are taken on four k-points that include Γ, after a search for lower electronic states, which also tries spin in the main method, and in the others if the gap is narrow. A gap is between the last filled and the first empty level there, a defect's included. The smooth cutoff is centred at 570 eV, or 510 eV in HSE06. The film is a bulk cell with no surfaces, whose plane is held at this strain from the same composition's stress-free wurtzite phase (positive is tensile). Its height is free. The cations are in one fixed quasi-random arrangement. Coordinations are Hoppe's effective ones, with their weighted bond lengths. The dopants' and vacancies' sites aren't searched again in the reversed state, so it can differ in energy. Uniform reversal is a climbing elastic band on which the columns of atoms along c are held in step. The atoms are otherwise free. A barrier is its top over the starting state. That top wasn't tested for a second unstable direction, so a lower way may lie beside it. The polarisation is half the charge that a reversal moves along c, by Berry phases. Those phases, and the images' and the reversed state's energies, are at (¼, ¼, ¼). The steepest slope is the field along c at which the band's own path would run downhill throughout. Nothing is relaxed in a field, so it only estimates the intrinsic coercive field. Real films switch by nuclei and moving walls, at lower fields. The free path holds no atoms, and its barrier depends on the cell's size. It was searched with PET-MAD, on which its way between the saddles rests. The other methods have only the saddle that is highest in the main one.", "known_errors": ["The checks against measurements give mean differences, for r²SCAN+rVV10 unless another method is named. Our marks were set beforehand. A value's is in brackets, and changes between compositions or stresses have to be within 50% of their size, with 80% going the right way.", "The polarisation, against the remanent one of AlScN, AlBN, AlYN, AlGdN, GaScN and ZnMgO films: 7% off on 15 values (mark 10%); the changes are 37% off; 6 of 6 go the right way. This met our marks.", "The steepest slope of a uniform reversal's energy against its polarisation, in stress-free cells, against alloy films' coercive fields: 4.0 times as large on 9 values (mark 50%). This missed our marks. In clamped AlScN it's 6 times. Films switch by nuclei and moving walls.", "That slope's relative changes, against those of coercive fields: the changes are 39% off; 12 of 14 go the right way. This met our marks.", "Barriers have no measured values. Other dopants weren't checked, nor the effects of vacancies.", "VASP's r²SCAN+rVV10 differs by 1% on 6 barriers (of 228 meV per formula unit on average).", "In undoped crystals, on 24 barriers (of 409 meV per formula unit on average), the differences from the RPA are 3% for r²SCAN+rVV10, 4% for r²SCAN, 8% for PBEsol, 4% for LDA and 2% for HSE06.", "The free path is searched twice, the second time harder, and the lower sound one is kept. ", "Our DFT code warns that the Berry phases' mesh is coarse, but 2×2×4 k-points changed 7 polarisations by 0.2% at most.", "Another quasi-random arrangement of the dopants changed 12 uniform barriers by 4% on average, and 19 meV per formula unit at most."], "starting_state": {"r²SCAN+rVV10": {"a_A": 3.18, "c_A": 5.024, "c_over_a": 1.58, "mean_u": 0.3846, "least_and_most_buckling_of_a_column_A": [0.39, 0.68], "volume_per_cation_site_A3": 21.99, "by_element": {"Al": {"coordination": 3.9, "bond_A": 1.894, "bader_charge_e": 2.5}, "Mg": {"coordination": 3.9, "bond_A": 2.046, "bader_charge_e": 1.7}, "Ta": {"coordination": 3.9, "bond_A": 1.943, "bader_charge_e": 2.5}, "N": {"coordination": 3.9, "bond_A": 1.917, "bader_charge_e": -2.36}}, "mean_stress_in_the_plane_GPa": 0.0}, "gap_eV": {"r²SCAN+rVV10": 2.34, "HSE06": 3.17}}, "uniform_reversal": {"by the layered hexagonal structure": {"motion": "Each buckled layer flattens, and buckles the other way.", "barrier_meV_per_formula_unit": {"r²SCAN+rVV10": 317.0, "r²SCAN": 324.7, "PBEsol": 282.6, "LDA": 281.9, "HSE06": 318.0}, "polarisation_uC_per_cm2": {"r²SCAN+rVV10": 127.3, "r²SCAN": 127.2, "PBEsol": 126.1, "LDA": 127.8}, "steepest_slope_as_a_field_there_and_back_MV_per_cm": {"r²SCAN+rVV10": [30.2, 28.5], "r²SCAN": [30.8, 29.2], "PBEsol": [27.1, 25.5], "LDA": [27.6, 25.9]}, "reversed_state's_energy_meV_per_formula_unit": {"r²SCAN+rVV10": 6.6, "r²SCAN": 6.6, "PBEsol": 6.4, "LDA": 6.4}, "r²SCAN+rVV10": {"anions'_mean_travel_against_the_cations_A": 1.161, "effective_charge_of_an_anion_over_that_travel_e": -3.01, "images": {"charge_switched_uC_per_cm2": [0.0, 7.7, 18.5, 34.8, 60.0, 91.6, 125.8, 162.3, 195.3, 220.4, 236.0, 246.6, 254.5], "energy_meV_per_formula_unit": [0.0, 15.6, 57.2, 124.0, 212.2, 287.5, 316.5, 284.6, 206.1, 121.4, 60.9, 21.8, 6.6], "largest_force_left_eV_per_A": 0.04}}, "top": {"r²SCAN+rVV10": {"a_A": 3.18, "c_A": 4.429, "c_over_a": 1.393, "mean_u": 0.4992, "least_and_most_buckling_of_a_column_A": [0.0, 0.01], "volume_per_cation_site_A3": 19.39, "by_element": {"Al": {"coordination": 3.6, "bond_A": 1.84, "bader_charge_e": 2.52}, "Mg": {"coordination": 4.1, "bond_A": 1.978, "bader_charge_e": 1.7}, "Ta": {"coordination": 4.1, "bond_A": 1.944, "bader_charge_e": 2.53}, "N": {"coordination": 3.7, "bond_A": 1.867, "bader_charge_e": -2.39}}, "mean_stress_in_the_plane_GPa": -30.4}, "gap_eV": {"r²SCAN+rVV10": 0.77, "HSE06": 1.48}}}}, "lowest_free_path_found": {"search": "PET-MAD relaxed 10 paths, towards 1 reversed state. The one that was kept, by its r²SCAN+rVV10 top, began as the route by the layered hexagonal structure, taken by single columns. It has 22 high summits in PET-MAD, of which r²SCAN+rVV10 refined 1.", "barrier_meV_per_formula_unit": {"r²SCAN+rVV10": 81.9, "r²SCAN": 78.8, "PBEsol": 79.5, "LDA": 82.2, "HSE06": 79.3}, "r²SCAN+rVV10": {"barrier_eV_per_cell": 3.93, "barrier_over_the_lowest_uniform_one": 0.26, "columns_at_the_top": {"under a fifth of the way": 6, "on their way": 2, "over four fifths of the way": 16}}, "top": {"r²SCAN+rVV10": {"a_A": 3.18, "c_A": 5.085, "c_over_a": 1.599, "mean_u": 0.5459, "least_and_most_buckling_of_a_column_A": [-0.71, 0.67], "volume_per_cation_site_A3": 22.26, "by_element": {"Al": {"coordination": 3.9, "bond_A": 1.887, "bader_charge_e": 2.5}, "Mg": {"coordination": 3.8, "bond_A": 2.032, "bader_charge_e": 1.7}, "Ta": {"coordination": 4.0, "bond_A": 1.94, "bader_charge_e": 2.51}, "N": {"coordination": 3.8, "bond_A": 1.909, "bader_charge_e": -2.37}}, "mean_stress_in_the_plane_GPa": -1.5}, "gap_eV": {"r²SCAN+rVV10": 2.21, "HSE06": 2.96}}}, "changes": {"from": "AlN with Mg on 16.7% of the cation sites and Ta on 8.33% of the cation sites, stress-free", "the barrier to uniform reversal by the layered hexagonal structure, in meV per formula unit": {"r²SCAN+rVV10": 182.8, "r²SCAN": 181.3, "PBEsol": 174.7, "LDA": 178.7, "HSE06": 184.1, "methods_agree_on_the_sign": "yes"}, "the barrier on the lowest free path found, in meV per formula unit": {"r²SCAN+rVV10": 0.9, "r²SCAN": 0.7, "PBEsol": 1.1, "LDA": 1.2, "HSE06": 1.0, "methods_agree_on_the_sign": "too close to tell"}, "the polarisation that reverses by the layered hexagonal structure, in μC/cm²": {"r²SCAN+rVV10": 0.1, "r²SCAN": 0.0, "PBEsol": 0.0, "LDA": 0.0, "methods_agree_on_the_sign": "too close to tell"}}, "r²SCAN+rVV10_structure_at_the_top_by_the_layered_hexagonal_structure": {"cell_A": [[9.539, 0.0, 0.0], [0.0, 11.015, 0.0], [0.0, 0.0, 8.858]], "fractional_positions": {"Al": "0.9982 0.0067 0.9722; 0.1593 0.2535 0.9810; 0.9969 0.1654 0.2254; 0.1613 0.4123 0.2371; 0.9985 0.0001 0.4706; 0.1610 0.2472 0.4609; 0.9916 0.1685 0.7167; 0.1537 0.4148 0.7041; 0.9987 0.4957 0.9788; 0.0010 0.6654 0.2078; 0.1653 0.9249 0.2054; 0.9947 0.5018 0.4631; 0.1565 0.7556 0.4725; 0.9949 0.6616 0.7344; 0.1605 0.9213 0.7375; 0.3323 0.1670 0.2159; 0.5036 0.4088 0.2242; 0.5060 0.2457 0.4629; 0.3322 0.4898 0.9695; 0.5046 0.7487 0.9602; 0.5008 0.9269 0.2131; 0.5053 0.7563 0.4834; 0.5071 0.9212 0.7297; 0.8346 0.2529 0.9821; 0.6678 0.1624 0.2034; 0.6704 0.0011 0.4718; 0.8285 0.2490 0.4611; 0.6746 0.1638 0.7402; 0.8372 0.4140 0.7197; 0.6694 0.4988 0.9519; 0.8368 0.7527 0.9573; 0.8365 0.9221 0.2140; 0.6703 0.4970 0.4909; 0.8401 0.7554 0.4867; 0.6759 0.6679 0.7202; 0.8359 0.9219 0.7295", "Mg": "0.1608 0.7523 0.9707; 0.3345 0.0006 0.9774; 0.5021 0.2531 0.9785; 0.3328 0.9981 0.4637; 0.5048 0.4121 0.7191; 0.3354 0.4894 0.4739; 0.6703 0.9974 0.9715; 0.8347 0.4144 0.2229", "Ta": "0.3310 0.1656 0.7249; 0.3295 0.6635 0.2231; 0.3293 0.6647 0.7206; 0.6732 0.6686 0.2238", "N": "0.0006 0.0023 0.2209; 0.1647 0.2480 0.2231; 0.9966 0.1657 0.4697; 0.1539 0.4121 0.4685; 0.9985 0.0048 0.7209; 0.1543 0.2535 0.7178; 0.9980 0.1709 0.9714; 0.1647 0.4172 0.9716; 0.0089 0.5056 0.2213; 0.1623 0.7548 0.2221; 0.9988 0.6666 0.4713; 0.1560 0.9136 0.4739; 0.9979 0.5013 0.7196; 0.1577 0.7511 0.7200; 0.9901 0.6595 0.9698; 0.1567 0.9224 0.9679; 0.3329 0.0023 0.2201; 0.4994 0.2442 0.2252; 0.3307 0.1775 0.4790; 0.5140 0.4117 0.4609; 0.3340 0.9912 0.7203; 0.5073 0.2388 0.7155; 0.3215 0.1754 0.9606; 0.5029 0.4285 0.9816; 0.3313 0.4916 0.2211; 0.4975 0.7578 0.2226; 0.3331 0.6751 0.4720; 0.5107 0.9135 0.4746; 0.3208 0.4957 0.7224; 0.5091 0.7488 0.7205; 0.3410 0.6598 0.9709; 0.5008 0.9053 0.9675; 0.6689 0.9971 0.2258; 0.8323 0.2417 0.2239; 0.6681 0.1639 0.4712; 0.8333 0.4169 0.4758; 0.6715 0.9994 0.7169; 0.8320 0.2518 0.7177; 0.6764 0.1700 0.9718; 0.8331 0.4176 0.9660; 0.6602 0.5033 0.2208; 0.8447 0.7544 0.2228; 0.6698 0.6684 0.4687; 0.8352 0.9164 0.4696; 0.6767 0.5075 0.7213; 0.8356 0.7535 0.7210; 0.6703 0.6682 0.9752; 0.8453 0.9115 0.9728"}}, "run_times": ["one route's r²SCAN+rVV10 relaxations and elastic bands in our DFT code, with starts and steps from PET-MAD (96 atoms): 1,323 s on 8 vCPUs (Intel Xeon).", "a search for paths with PET-MAD, and its r²SCAN+rVV10 saddles in our DFT code, 2 runs (96 atoms): 5,094 to 5,800 s each on 16 vCPUs (AMD EPYC, Intel Xeon).", "r²SCAN+rVV10 single points in our DFT code, with a search for lower electronic states and Bader charges (96 atoms): 1,714 s on 8 vCPUs (Intel Xeon).", "the phases, bands and saddle relaxed again in r²SCAN, in our DFT code, with steps from PET-MAD (96 atoms): 984 s on 8 vCPUs (Intel Xeon).", "r²SCAN single points in our DFT code, with a search for lower electronic states (96 atoms): 190 s on 8 vCPUs (AMD EPYC 9755).", "the phases, bands and saddle relaxed again in PBEsol, in our DFT code, with steps from PET-MAD (96 atoms): 844 s on 8 vCPUs (Intel Xeon).", "PBEsol single points in our DFT code, with a search for lower electronic states (96 atoms): 394 s on 8 vCPUs (AMD EPYC).", "the phases, bands and saddle relaxed again in LDA, in our DFT code, with steps from PET-MAD (96 atoms): 424 s on 8 vCPUs (AMD EPYC).", "LDA single points in our DFT code, with a search for lower electronic states (96 atoms): 412 s on 8 vCPUs (Intel Xeon).", "HSE06 single points in our DFT code, with a search for lower electronic states (96 atoms): 55 s on one H100.", "r²SCAN+rVV10 single points in our DFT code, with a search for lower electronic states and Berry phases (96 atoms): 683 s on 8 vCPUs (Intel Xeon).", "r²SCAN single points in our DFT code, with a search for lower electronic states and Berry phases (96 atoms): 548 s on 8 vCPUs (AMD EPYC).", "PBEsol single points in our DFT code, with a search for lower electronic states and Berry phases (96 atoms): 330 s on 8 vCPUs (Intel Xeon).", "LDA single points in our DFT code, with a search for lower electronic states and Berry phases (96 atoms): 84 s on 8 vCPUs (AMD EPYC)."]}